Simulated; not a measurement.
{"formula": "PbZrGeO5", "space_group": "C2/c", "property": "relaxed structure and formation energy", "method": {"name": "r²SCAN", "program": "dft", "known_error": "On oxides and halides in our tests, it missed measured formation enthalpies by 0.07 eV per atom and volumes by 1% on average. Its competing phases and elements may have used any of our builds. Put on one zero, their energies agreed within 0.13 meV per atom in nine of ten, but about one magnetic run in fifty ended in another state."}, "notes": ["A learned potential took the relaxation's first steps, and DFT finished it. No distortion of lower symmetry was looked for, except any that an order of spins or orbitals brings, so the crystal may be unstable against one.", "The values with spin–orbit coupling rest on a further run, with no atom moved. All the others leave it out. In our tests on four compounds of Pb, formation energies lay 0.12 eV per atom below measured enthalpies on average without the coupling, and 0.03 below with it.", "The hull is built from a list of measured and predicted phases of these elements, in the same method. Most of those were relaxed by a learned potential and then loosely by DFT, which in a few left the potential's cell as it was.", "In our tests the cohesive energies of 22 transition metals missed by 0.4 eV per atom on average, and a compound carries its elements' errors in proportion.", "Without spin–orbit coupling, which lowers free atoms of Tl, Pb, Bi and Po, the cohesive energy is too high.", "A label such as O1 counts that element's sites, in the structure's order.", "The formation energy is relative to fcc Pb, ω-Zr (lower in r²SCAN than its usual form), diamond Ge and O₂ molecules.", "Our list of phases has no other structure of this formula, so none was compared.", "The gap in r²SCAN is typically 20 to 30% too narrow, by our tests.", "With spin–orbit coupling a gap in r²SCAN is usually too narrow, so it needn't be nearer the real one than the gap without."], "values": {"formation_energy_eV_per_atom": -2.412, "energy_above_hull_meV_per_atom": 21, "cohesive_energy_eV_per_atom": 5.74, "band_gap_eV": 3.55, "gap_is_direct": false, "least_direct_gap_eV": 3.72, "density_g_per_cm3": 6.5, "volume_Å3_per_atom": 14.39, "magnetic_order": "none", "formation_energy_with_spin_orbit_eV_per_atom": -2.369, "band_gap_with_spin_orbit_eV": 3.28, "least_direct_gap_with_spin_orbit_eV": 3.45, "dimensions_of_bonding": 3, "is_polar": false, "nearest_neighbours_Å": {"Ge–O": 1.75, "Zr–O": 2.03, "Pb–O": 2.32}, "neighbours": {"Pb": "7 O at 2.32 to 2.79 Å", "Zr": "6 O (2 at 2.03, 2 at 2.11 and 2 at 2.16 Å) [ZrO₆ octahedron, angles 86 to 94°]", "Ge": "4 O (2 at 1.75 and 2 at 1.77 Å) [GeO₄ tetrahedron]", "O1": "2 Zr at 2.03 Å (139° apart) and 1 Pb at 2.32 Å", "O2": "1 Ge at 1.77 Å, 1 Zr at 2.16 Å (Ge–O–Zr 129°) and 2 Pb at 2.59 and 2.79 Å", "O3": "1 Ge at 1.75 Å, 1 Zr at 2.11 Å (Ge–O–Zr 144°) and 1 Pb at 2.75 Å"}, "shortest_distances_of_other_pairs_Å": {"Pb–Ge": 3.4, "Zr–Ge": 3.55, "Pb–Zr": 3.58, "Zr–Zr": 3.79}, "lowest_mixture_of_other_formulas": [{"formula": "PbGeO3", "space_group": "R-3", "share_of_atoms": 0.625, "formation_energy_eV_per_atom": -1.647, "structure_is_from": "the Materials Project"}, {"formula": "ZrO2", "space_group": "P2_1/c", "share_of_atoms": 0.375, "formation_energy_eV_per_atom": -3.742, "structure_is_from": "the Materials Project"}], "energy_above_that_mixture_meV_per_atom": 21}, "structure": {"cell": {"a": 7.042, "b": 9.435, "c": 7.589, "beta": 113.99}, "sites": [["Pb", "4e", 0, 0.3218, 0.25], ["Zr", "4a", 0, 0, 0], ["Ge", "4e", 0, 0.6823, 0.25], ["O", "4e", 0, 0.0758, 0.25], ["O", "8f", 0.0998, 0.2091, 0.6165], ["O", "8f", 0.1914, 0.4281, 0.9127]], "relaxed_in": "r²SCAN", "before_relaxation": {"source": "a calculated one from the Alexandria database", "space_group": "C2/c", "cell": {"a": 7.151, "b": 9.521, "c": 7.713, "beta": 114.3}, "sites": [["Pb", "4e", 0, 0.3215, 0.25], ["Zr", "4a", 0, 0, 0], ["Ge", "4e", 0, 0.6813, 0.25], ["O", "4e", 0, 0.0745, 0.25], ["O", "8f", 0.0981, 0.2101, 0.6158], ["O", "8f", 0.1908, 0.4306, 0.9103]]}}, "notes_on_the_results": {"notes": ["Through its 7 O, Pb shares edges with 2 Pb, 4 Zr and 1 Ge, and corners with 4 Ge. Through its 6 O, Zr shares edges with 4 Pb, and corners with 2 Zr (Zr–O–Zr 139°) and 4 Ge. Through its 4 O, Ge shares an edge with 1 Pb, and corners with 4 Pb and 4 Zr.", "No moments survive from a start with parallel spins.", "The band gap is indirect, from Γ to a point near k = (0.35, 0, −0.43). The least direct gap lies at a point near k = (0.27, 0, −0.38). Here k is in the reciprocal axes of the conventional cell."]}, "run_times": {"relaxation_and_ground_state": ["The learned potential PET-MAD, first guess at the structure, which DFT may not use (16 atoms): 17 s on 4 vCPUs (AMD EPYC).", "r²SCAN single point, 2 runs (16 atoms): 12 s (30 k-points) and 29 s (45 k-points, spin-polarised) on 4 vCPUs (Intel Xeon).", "r²SCAN single point (16 atoms, 180 k-points): 4 s on 16 vCPUs (AMD EPYC).", "r²SCAN relaxation (16 atoms, 45 k-points, 5 steps): 4 s on 16 vCPUs (AMD EPYC).", "r²SCAN single point with band energies (16 atoms, 45 k-points, bands at 119 k-points): 14 s on 16 vCPUs (Intel Xeon).", "r²SCAN single point with band energies (16 atoms, 45 k-points, bands at 16 k-points): 19 s on 4 vCPUs (Intel Xeon).", "r²SCAN+SOC single point with band energies, 2 runs (16 atoms, 30 k-points): 6 s (bands at 12 k-points) and 11 s (with a search for the band edges over many further k-points) on 16 vCPUs (AMD EPYC).", "Together these used 16 vCPU-minutes."]}}